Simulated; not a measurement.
{"formula": "Cs2AgICl4", "space_group": "Imma", "property": "electric field gradients and quadrupole couplings", "method": {"name": "r²SCAN+rVV10", "program": "dft", "known_error": "In our tests on 74 crystals, 83 quadrupole couplings of various elements lay typically 10% from the measured ones, and within 25% four times in five, though small ones can be far off."}, "notes": ["The gradients are for atoms at rest. Vzz is the tensor's principal value of largest size. A coupling is the size of eQVzz/h, for the isotope's tabulated quadrupole moment Q (Stone, IAEA, INDC(NDS)-0833, 2021). A site's number counts its element's sites in the structure's order.", "Spin–orbit coupling is left out, which can move the gradients at and beside I. In our tests it moved some heavy elements' by next to nothing, and Bi's in Bi₂Se₃ by over half.", "The remaining notes are on the crystal's structure and ground state.", "The gap of a halide in r²SCAN+rVV10 is typically 25 to 35% too narrow, by our tests.", "With spin–orbit coupling a gap in r²SCAN+rVV10 is usually too narrow, so it needn't be nearer the real one than the gap without."], "structure": {"cell": {"a": 8.863, "b": 11.417, "c": 11.641}, "sites": [["Cs", "4a", 0, 0, 0], ["Cs", "4c", 0.25, 0.25, 0.25], ["Ag", "4b", 0, 0, 0.5], ["I", "4d", 0.25, 0.25, 0.75], ["Cl", "8h", 0, 0.0373, 0.3004], ["Cl", "8i", 0.2417, 0.25, 0.9701]], "relaxed_in": "r²SCAN+rVV10", "starting_structure": "a calculated one from the Alexandria database"}, "values": {"sites": {"Cs1": {"Vzz_1e21_V_per_m2": -5.15, "asymmetry": 0.16, "isotope": "133Cs", "quadrupole_coupling_size_MHz": 0.427, "highest_NQR_line_MHz": 0.091}, "Cs2": {"Vzz_1e21_V_per_m2": 11.0, "asymmetry": 0.01, "isotope": "133Cs", "quadrupole_coupling_size_MHz": 0.909, "highest_NQR_line_MHz": 0.195}, "Ag": {"Vzz_1e21_V_per_m2": -18.2, "asymmetry": 0.22}, "I": {"Vzz_1e21_V_per_m2": 192, "asymmetry": 0.01, "isotope": "127I", "quadrupole_coupling_size_MHz": 3200, "highest_NQR_line_MHz": 960}, "Cl1": {"Vzz_1e21_V_per_m2": 12.1, "asymmetry": 0.1, "Vzz_axis": "towards a neighbouring Ag", "isotope": "35Cl", "quadrupole_coupling_size_MHz": 23.8, "highest_NQR_line_MHz": 11.9}, "Cl2": {"Vzz_1e21_V_per_m2": 19.0, "asymmetry": 0.08, "Vzz_axis": "along c (towards a neighbouring I)", "isotope": "35Cl", "quadrupole_coupling_size_MHz": 37.6, "highest_NQR_line_MHz": 18.8}}}, "ground_state": {"method": "r²SCAN+rVV10", "program": "dft", "energy_above_hull_meV_per_atom": 155, "magnetic_order": "none"}, "notes_on_the_results": {"notes": ["By Löwdin's projections, Cl1's p orbital along the axis of Vzz holds 1.73 electrons, and the two across it 1.90 each on average; Cl2's p orbital along the axis of Vzz holds 1.56 electrons, and the two across it 1.91 each on average. These counts move charge from anions to cations, so they compare only between sites with like neighbours, and to about 0.03 electron. In our tests such counts followed large changes of a gradient, but not always those of about 10%.", "The remaining notes are on the crystal's structure and ground state.", "The crystal's relaxation began in space group C2/c with 16 atoms in the primitive cell, and ended within 0.03 Å of the higher symmetry of space group Imma."]}, "run_times": {"this_property": ["r²SCAN+rVV10 single point with electric field gradients (16 atoms, 75 k-points): 24 s on 16 vCPUs (Intel Xeon).", "r²SCAN+rVV10 single point (16 atoms, 75 k-points): 33 s on 16 vCPUs (Intel Xeon).", "Together these used 15 vCPU-minutes."]}}